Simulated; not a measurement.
{"formula": "Y2MgAg2", "space_group": "P4/mbm", "property": "electric field gradients and quadrupole couplings", "method": {"name": "r²SCAN", "program": "dft", "known_error": "In our tests on 74 crystals, 83 quadrupole couplings of various elements lay typically 10% from the measured ones, and within 25% four times in five, though small ones can be far off."}, "notes": ["The gradients are for atoms at rest. Vzz is the tensor's principal value of largest size. A coupling is the size of eQVzz/h, for the isotope's tabulated quadrupole moment Q (Stone, IAEA, INDC(NDS)-0833, 2021)."], "caution": "Some of these results are doubtful; see the notes after them.", "structure": {"cell": {"a": 7.971, "c": 3.83}, "sites": [["Y", "4g", 0.1692, 0.6692, 0], ["Mg", "2b", 0, 0, 0.5], ["Ag", "4h", 0.3716, 0.8716, 0.5]], "relaxed_in": "r²SCAN", "starting_structure": "a calculated one from the Alexandria database"}, "values": {"sites": {"Y": {"Vzz_1e21_V_per_m2": -2.73, "asymmetry": 0.92}, "Mg": {"Vzz_1e21_V_per_m2": 1.18, "asymmetry": 0.0, "Vzz_axis": "along c", "isotope": "25Mg", "quadrupole_coupling_size_MHz": 5.66, "highest_NQR_line_MHz": 1.7}, "Ag": {"Vzz_1e21_V_per_m2": 7.17, "asymmetry": 0.12}}}, "ground_state": {"method": "r²SCAN", "program": "dft", "energy_above_hull_meV_per_atom": 15, "magnetic_order": "none"}, "notes_on_the_results": {"notes": ["At Y and Ag, a coarser mesh of k-points may change the gradient by up to a quarter, or by 0.04 × 10²¹ V/m² where it is small.", "Where the asymmetry is near 1, Vzz's sign and axis say little."]}, "run_times": {"this_property": ["r²SCAN single point with electric field gradients, 2 runs (10 atoms): 11 s (792 k-points) and 16 s (1,664 k-points) on 16 vCPUs (AMD EPYC)."]}}